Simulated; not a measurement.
{"formula": "Ca2AuP", "space_group": "R3m", "property": "effective masses", "method": {"name": "r²SCAN+rVV10 without spin–orbit coupling or phonons, as the bare bands' conductivity masses, averaged over each edge's carriers at 300 K", "program": "The DFT code and BoltzTraP2 26.3.1", "known_error": "In our tests against HSE06 with spin–orbit coupling, r²SCAN's mean masses were 8% off for the electrons of 12 semiconductors and 13% off for the holes of nine, which were mostly too light."}, "notes": ["A carrier's mass is the harmonic mean over directions.", "The distance to the next band is the least at one k-point, among the states within 0.1 eV of the edge.", "Spin–orbit coupling on its heavy atoms can change the masses markedly.", "Spin–orbit coupling splits a degenerate valence top, and can make the holes' density-of-states mass lighter.", "Coordinates of k are in the reciprocal axes of the conventional cell.", "The remaining notes are on the crystal's structure and ground state.", "With spin–orbit coupling a gap in r²SCAN+rVV10 is usually too narrow, so it needn't be nearer the real one than the gap without."], "caution": "Some of these results are doubtful; see the notes after them.", "structure": {"cell": {"a": 4.192, "c": 20.902}, "sites": [["Ca", "3a", 0, 0, 0], ["Ca", "3a", 0, 0, 0.1953], ["Au", "3a", 0, 0, 0.4319], ["P", "3a", 0, 0, 0.5965]], "relaxed_in": "r²SCAN+rVV10", "starting_structure": "a calculated one from the Alexandria database"}, "values": {"electron_mass_mₑ": 0.49, "electron_masses_by_direction_mₑ": {"in the ab plane": 0.36, "along c": 1.5}, "electron_density_of_states_mass_mₑ": 1.8, "effective_density_of_conduction_states_at_300_K_per_cm3": 6.1e+19, "conduction_bottom_at": "near k = (0, 0.5, 0.74)", "distance_to_the_next_conduction_band_eV": 1.85, "hole_mass_mₑ": 1.6, "hole_masses_by_direction_mₑ": {"in the ab plane": 2.7, "along c": 0.92}, "hole_density_of_states_mass_mₑ": 5.2, "effective_density_of_valence_states_at_300_K_per_cm3": 3e+20, "valence_top_at": "Γ", "distance_to_the_next_valence_band_eV": 0.0}, "ground_state": {"method": "r²SCAN+rVV10", "program": "dft", "energy_above_hull_meV_per_atom": 142, "magnetic_order": "none"}, "notes_on_the_results": {"notes": ["Two bands meet at the valence top, to within 5 meV.", "HSE06 puts the valence top near k = (0.14, 0.14, 1.5), so the holes' masses may differ from these.", "The remaining notes are on the crystal's structure and ground state.", "Another structure of this formula, one from Alexandria in space group P2_1/m, lies 117 meV per atom below the crystal.", "In r²SCAN+rVV10, a gap as narrow as this crystal's is often half the real one, or less."]}, "run_times": {"this_property": ["r²SCAN+rVV10 single point with band energies, 7 runs (4 atoms, 242 k-points): from 8 s (bands at 1 k-point) to 30 s (bands at 320 k-points) on 4 vCPUs (Intel Xeon), summing to 2.5 min.", "BoltzTraP2, band interpolation and Boltzmann transport (4 atoms, 4 bands, 831 irreducible k-points): 33 s on 4 vCPUs (AMD EPYC).", "Together these used 12 vCPU-minutes."]}}